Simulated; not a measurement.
{"formula": "MnSO4·4H2O", "space_group": "P2_1/c", "property": "magnetic ordering temperature, exchange couplings and magnons", "method": {"name": "r²SCAN+U+rVV10 (U = 1.7 eV on Mn) fit to collinear orders' energies, with a classical Monte Carlo", "program": "The DFT code and UppASD 6.0.2", "known_error": "On oxides and fluorides with a U it was mostly too low, and came within a quarter of the measured ordering temperature for 7 of 9 in our first test but only 1 of 11 in a second, where it gave 0.1 to 2 times the measured one, and it was far too high for a ferromagnetic iodide."}, "notes": ["These values belong to the calculated collinear order, which may well not be the real one, and another order would have others.", "The couplings are from the energies of collinear orders, with the relaxed crystal held. 14 runs were made, in cells of up to 144 atoms. The k-meshes have 8 to 18 points.", "The Curie–Weiss temperature is much rougher than an ordering temperature, and can have the wrong sign where couplings compete.", "With the same couplings, quantum spins S would have mean-field and Curie–Weiss temperatures (S + 1)/S times as large as these classical ones.", "With a U the couplings and magnons may still be too strong. Classical spins order too low, which can hide that in the temperature.", "The remaining notes are on the crystal's structure and ground state.", "In our tests on oxides of divalent Mn or Ni, the gap in r²SCAN with a U was mostly too narrow, by up to 1.8 eV.", "r²SCAN+U+rVV10 can choose the wrong magnetic order, or give one to a crystal that really has none."], "caution": "Some of these results are doubtful; see the notes after them.", "values": {"neel_temperature_K": null}, "structure": {"cell": {"a": 5.823, "b": 13.711, "c": 9.819, "beta": 125.92}, "sites": [["Mn", "4e", 0.1517, 0.103, 0.2161], ["H", "4e", -0.0429, 0.235, 0.7845], ["H", "4e", 0.0979, 0.0872, 0.4792], ["H", "4e", 0.1311, 0.1902, 0.7235], ["H", "4e", 0.1346, 0.5197, 0.1674], ["H", "4e", 0.4202, 0.1034, 0.0499], ["H", "4e", 0.3577, 0.597, 0.9399], ["H", "4e", 0.33, 0.6833, 0.0348], ["H", "4e", 0.4791, 0.1976, 0.1549], ["S", "4e", 0.3833, 0.6094, 0.6779], ["O", "4e", 0.0171, 0.5774, 0.1422], ["O", "4e", 0.0241, 0.2479, 0.7156], ["O", "4e", 0.2464, 0.5523, 0.7411], ["O", "4e", 0.2788, 0.5743, 0.5079], ["O", "4e", 0.3187, 0.7136, 0.675], ["O", "4e", 0.3039, 0.0943, 0.7077], ["O", "4e", 0.3342, 0.1488, 0.0835], ["O", "4e", 0.4285, 0.6224, 0.0512]], "relaxed_in": "r²SCAN+U+rVV10 (U = 1.7 eV on Mn)", "starting_structure": "a measured one from the Crystallography Open Database"}, "ground_state": {"method": "r²SCAN+U+rVV10", "program": "dft", "energy_above_hull_meV_per_atom": 1, "magnetic_order": "antiferromagnetic", "kind_of_order_is_decided_in_this_method": false}, "notes_on_the_results": {"notes": ["The fit is too poor for any of the figures below to be given as a value. Such a misfit comes from couplings of more than two spins, from orbitals that are filled differently in different orders, or from longer couplings than could be fitted.", "They are fitted to E = −Σ J e·e over pairs of unit vectors, so a positive J favours parallel spins. There are 7 couplings, out to 7.2 Å, which take in those of longer bonds. Of the couplings, 3 are too small to tell from none, and taken as none. The fit misses the energies by 0.01 meV per spin, where those energies span 0.21 meV per spin. The spins are Mn 5.0 μB, by the orders' net moments.", "The chief couplings in meV, each with the first atom's number of such neighbours and how their spins lie: Mn–Mn −0.04 (1 at 4.51 Å, opposed), −0.03 (1 at 5.38 Å, opposed), −0.01 (2 at 5.82 Å, parallel), −0.06 (2 at 6.38 Å, opposed).", "All of one atom's couplings add up to: Mn +0.17 meV. In such a sum each counts as positive where it favours this order. In the model, parallel spins lie 0.20 meV per spin above this order, with the structure held.", "Cooled in UppASD, the model ends in a spiral or canted state, 0.01 meV per spin below this order. That gain is 6.8% of the cooled state's energy. In that state the Mn–Mn pairs at 5.82 Å that are parallel in this order have a mean cosine of −0.50, and the Mn–Mn pairs at 6.38 Å that are opposed in this order have a mean cosine of −0.91. The gain is under twice what the fit misses its own energies by, so it doesn't show which state is really lower.", "In a classical Monte Carlo (UppASD) the cooled state orders at 0.37 K, against 0.71 K in mean field. That state isn't the collinear order that was calculated. The Curie–Weiss temperature is −0.86 K for these classical spins.", "The remaining notes are on the crystal's structure and ground state.", "The magnetic order is undecided, since the lowest states are too close to rank with confidence.", "The gap depends on the order: in r²SCAN+U+rVV10 and on the same k-points, another state, with a net moment of 2.5 μB per formula unit, has a gap that is 0.09 eV narrower."]}, "run_times": {"this_property": ["r²SCAN+U+rVV10 single point, 14 runs (spin-polarised): from 28 s (144 atoms, 8 k-points) to 61 s (144 atoms, 12 k-points) on 16 vCPUs (Intel Xeon), summing to 10 min.", "UppASD, classical Heisenberg Monte Carlo temperature scan with the model's ground state (4 spins and 12 couplings per cell, supercells of some thousands of spins): 27 s on 16 vCPUs (AMD EPYC).", "Together these used 2.8 vCPU-hours."]}}